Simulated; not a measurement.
{"formula": "BaZnBi2", "space_group": "P4/nmm", "property": "plasma frequency and Fermi velocity", "method": {"name": "r²SCAN+rVV10", "program": "The DFT code and BoltzTraP2 26.3.1", "known_error": "In our tests on 28 metals, its plasma frequencies missed the measured ones by 13% in the median and were mostly too high, most of all in the magnets Fe and FeSn, at 1.7 and 2.6 times the measured."}, "caution": "Some of these results are doubtful; see the notes after them.", "values": {"plasma_frequency_eV": null, "rms_fermi_velocity_1e5_m_per_s": null, "resistivity_times_mean_free_path_1e-16_ohm_m2": null}, "structure": {"origin_choice": 2, "cell": {"a": 4.61, "c": 11.913}, "sites": [["Ba", "2c", 0.25, 0.25, 0.2594], ["Zn", "2a", 0.75, 0.25, 0], ["Bi", "2b", 0.75, 0.25, 0.5], ["Bi", "2c", 0.25, 0.25, 0.8609]], "relaxed_in": "r²SCAN+rVV10", "starting_structure": "a calculated one from the Alexandria database"}, "ground_state": {"method": "r²SCAN+rVV10", "program": "dft", "energy_above_hull_meV_per_atom": 3, "magnetic_order": "none"}, "notes_on_the_results": {"notes": ["The sums over the Fermi surface are at 300 K, without spin–orbit coupling. The plasma frequency is Drude's, unscreened. All electrons are taken to have one mean free path λ, which isn't calculated. Correlations that make electrons heavier are left out. The figures below failed a check, so they are only a guide, and aren't given as values.", "The plasma frequency is 4.75 eV in the ab plane and 0.65 along c, with a root mean square of 3.89. The root-mean-square velocity is 10.1 × 10⁵ m/s. On their own k-mesh, these sums have 0.18 states per eV and atom at the Fermi level.", "The resistivity times λ is 29.5 × 10⁻¹⁶ Ω m² in the ab plane and 336 along c, with a harmonic mean of 42.4.", "These figures aren't settled: between the two densest k-meshes that were used, the lowest, the middle and the highest plasma frequency differ by 0.04, 0.54 and 0.54 eV, and their root mean square by 11%.", "These figures fail our check of the slopes at some points, where the interpolated ones are about 16% too shallow.", "The remaining notes are on the crystal's structure and ground state.", "Spin–orbit coupling takes the ground state's density of states at the Fermi level from 0.15 to 0.21 per eV per atom."]}, "run_times": {"this_property": ["r²SCAN+rVV10 single point with band energies (8 atoms, 196 k-points, bands at 40 k-points): 12 s on 4 vCPUs (AMD EPYC).", "r²SCAN+rVV10 single point with band energies, 16 runs (8 atoms, 196 k-points): from 10 s (bands at 92 k-points) to 63 s (bands at 2,478 k-points) on 16 vCPUs, summing to 7.5 min.", "BoltzTraP2, band interpolation and Boltzmann transport, 5 runs (8 atoms, 4 bands): from 4 s (40 irreducible k-points) to 15 s (1,350 irreducible k-points) on 4 vCPUs (AMD EPYC), summing to 44 s.", "BoltzTraP2, band interpolation and Boltzmann transport, 2 runs (8 atoms, 4 bands): 65 s (3,696 irreducible k-points) and 8.5 min (9,912 irreducible k-points) on 32 vCPUs.", "Together these used 7.2 vCPU-hours."]}}